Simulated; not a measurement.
{"formula": "Pd3Bi2S2", "space_group": "C2/m", "property": "plasma frequency and Fermi velocity", "method": {"name": "r²SCAN", "program": "The DFT code and BoltzTraP2 26.3.1", "known_error": "In our tests on 28 metals, its plasma frequencies missed the measured ones by 13% in the median and were mostly too high, most of all in the magnets Fe and FeSn, at 1.7 and 2.6 times the measured."}, "notes": ["BoltzTraP2 interpolated the bands from 205 irreducible k-points. The sums over the Fermi surface are at 300 K, without spin–orbit coupling. The plasma frequency is Drude's, unscreened. All electrons are taken to have one mean free path λ, which isn't calculated. Correlations that make electrons heavier are left out.", "The remaining notes are on the crystal's structure and ground state.", "A real form can lie above another if it is made at high pressure or temperature. DFT can also misrank two forms, as r²SCAN puts rutile above anatase, and hcp Co above bcc."], "caution": "The crystal's structure or ground state is in some doubt; see the notes after the results.", "values": {"plasma_frequency_eV": 3.56, "rms_fermi_velocity_1e5_m_per_s": 6.07, "resistivity_times_mean_free_path_1e-16_ohm_m2": 25.3, "lowest_plasma_frequency_eV": 2.78, "highest_plasma_frequency_eV": 4.09, "resistivity_times_mean_free_path_along_best_axis_1e-16_ohm_m2": 19.5, "resistivity_times_mean_free_path_along_worst_axis_1e-16_ohm_m2": 40.1}, "structure": {"cell": {"a": 11.916, "b": 8.387, "c": 8.335, "beta": 134.25}, "sites": [["Pd", "4e", 0.25, 0.25, 0], ["Pd", "4g", 0, 0.2227, 0], ["Pd", "4i", 0.4728, 0, 0.6948], ["Bi", "4i", 0.2474, 0, 0.2366], ["Bi", "4i", 0.2802, 0, 0.783], ["S", "8j", 0.0225, 0.2206, 0.3032]], "relaxed_in": "r²SCAN", "starting_structure": "a calculated one from the Materials Project"}, "ground_state": {"method": "r²SCAN", "program": "dft", "energy_above_hull_meV_per_atom": 11, "magnetic_order": "none"}, "notes_on_the_results": {"notes": ["The plasma frequency is 4.09 eV at 8° from a, 3.67 along b and 2.78 at 8° from the normal to the ab plane, with a root mean square of 3.56.", "The resistivity times λ is 19.5 × 10⁻¹⁶ Ω m² at 6° from a, 23.7 along b and 40.1 at 6° from the normal to the ab plane, with a harmonic mean of 25.3.", "The remaining notes are on the crystal's structure and ground state.", "The crystal lies 11 meV per atom above another structure of this formula, one from the Materials Project in space group I2_13."]}, "run_times": {"this_property": ["r²SCAN single point with band energies, 3 runs (14 atoms, 180 k-points): from 14 s (bands at 78 k-points) to 33 s (bands at 320 k-points) on 16 vCPUs (AMD EPYC), summing to 66 s.", "BoltzTraP2, band interpolation and Boltzmann transport, 2 runs (14 atoms, 5 bands): 7 s (78 irreducible k-points) and 7 s (205 irreducible k-points) on 4 vCPUs (Intel Xeon).", "Together these used 19 vCPU-minutes."]}}